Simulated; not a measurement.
{"film": "amorphous Ga–Sn–Zn oxide (Ga:Sn:Zn = 1:2:4)", "defect": "an oxygen vacancy", "series": "Oxygen vacancies in amorphous Ga–Sn–Zn oxide (Ga:Sn:Zn = 1:2:4), from site to site", "method": "Plane-wave PAW DFT in our DFT code, at the one k-point (¼, ¼, ¼) and at the film's own fixed lattice. r²SCAN found the structures, with the middle of a smooth cutoff at 330 eV in the searches and then at 540 eV. HSE06, DD-PBE0 and HISS are single points at those structures, at 510 eV. DD-PBE0 has 1/ε∞ = 0.275 of exact exchange, by the film's calculated ε∞, and HISS is a double range-separated hybrid. An even number of electrons was relaxed without spin, and then tested for a lower magnetic state in r²SCAN, but in the hybrids only at saddles with a narrow gap. \"HSE06, relaxed\" is no single point, but has each structure converged again in HSE06. At each charge DFT relaxed starting structures about the site, and for a full shell that stayed there a learned potential proposed more. The lowest form at the site was taken, which needn't be the lowest in the cell. Where hops were searched, it then settled, step by step, into any lower minimum that it reaches with its electrons kept, either over less than 0.2 eV or, if that minimum is no hop away, by a way no higher than its lowest hop. Values are for the settled form unless they say otherwise. A vacancy lies at that O site of the perfect film which is left over when all O are matched to those by the least movement, so it can move while trapped electrons stay on some of the same metals. An ionised one often settles at another site, and its main level then includes that move. Annealing, which wasn't done, would let an ionised one find lower sites and the glass close up further about it, and so raise its levels. Where no other start held two electrons, some moved metals or an O by 1 to 3 Å to make room for them, and how fast such a form arises is unknown. A formation energy has the Fermi level at the conduction edge, counts O from ½O₂ and H from ½H₂ at rest, and has Kumagai and Oba's correction for a charge's images. A level (q/q′) is the Fermi level at which those charges tie. Levels are counted from the same method's conduction edge in the perfect cell, with its atoms at rest, so a negative one is in the gap and a positive one in the band. That edge is at Γ, from a 2×2×2 mesh. Electrons that spread over more than a quarter of the atoms are the band's, and give no value. Atoms' shares and charges, lengths and harmonic wavenumbers are r²SCAN's. A free energy adds the ideal gas and three modes for each atom that comes or goes, and no other change in the film's vibrations or edges. To see whether the glass itself had relaxed, each full shell's form was undone, with any missing O put back in the best of up to 25 holes. A form one hop away wasn't, and may include such a gain. It's the end of one of the lowest few hops, and others may end lower. A metal counts as bonded to O and to H within 2.35 and 2.2 Å for Ga, 2.6 and 2.35 Å for Sn and 2.5 and 2.25 Å for Zn. A bond to O is broken or made if it passes that by 0.15 Å on both sides. Coordinates are in Å from the O, the vacant site, the H or the middle of two H.", "film's_making": "The film is modelled by 6 cubic and periodic cells of 165 atoms, with no surface and no hydrogen of their own. They're fully oxidised (Ga at +3, Sn at +4, Zn at +2), so no cation dopes them, and they have no carriers. A learned potential cooled each from a melt, at 30 K/ps from 1,900 to 700 K, at no pressure. Its cations began mixed at random, and cells so small can't show whether they would separate. r²SCAN relaxed the cells to zero pressure, though a cube keeps a shear stress, mostly of 1 to 2 GPa, and aged them: it put a vacancy (neutral, and +2) or a proton at each O, or a hydride beside each metal atom, relaxed, undid that and relaxed again, and kept forms that were over 0.04 eV lower with no O–O or metal–metal bond. A wider search can still find lower ones. A sputtered or ALD film isn't made so, and its structure may differ.", "known_errors": "A random sample of defects was repeated, across some tens of amorphous oxides of In or Sn with various other cations. At the same structures, 34 r²SCAN levels differed in VASP by 0.03 eV, and 70 formation energies by 0.05 (root mean squares; 2 and 4% of the gap). From each method's conduction edge, 136 levels lay on average 0.53 eV higher in r²SCAN than in the RPA with G₀W₀'s edge, and 0.38 higher in HSE06 (20 and 14% of G₀W₀'s gap). DD-PBE0's and HISS's differed from the RPA's by 2 and 4% of it (root mean squares), though their gaps are 19 and 23% wider. None of those was a one-electron level, or that of a hydroxyl's own search. The following tests are of the same methods in amorphous In–Ga–Zn oxides, and not in this film. At 34 sites r²SCAN's search was repeated with twice the effort and another seed. Of their 60 forms, 49 kept their energy within 0.05 eV. Seven came out lower, by up to 0.4 eV (about 30% of r²SCAN's gap), and four higher, by up to 0.75. Forms in five compositions were relaxed again in cells eight times as large, in r²SCAN at the lower cutoff and with no new search. Some bare vacancies then gave their electrons to the band, and fell by 0.4 to 1.5 eV (30% of r²SCAN's gap or more), so the small cell can hold forms that a film wouldn't. They were all three neutral ones whose filled level lay within 0.3 eV of the conduction edge, three of 13 from there to 0.7, and seven of nine at +1 within 0.6, but none of 13 deeper forms. With electrons kept at the defect, 39 levels moved by 0.05 eV (root mean square; 4% of that gap), and 81 formation energies by 0.06, but 20 others, in which more than five atoms move over 0.5 Å, by 0.18 (15%). Where the ionised vacancy barely stays at its site, how far it settles depends on the search. ", "lab_check": "Nothing that this method gives for defects in this film has been checked against measurements. Against six measured amorphous oxides with Sn or Mg, HSE06's gaps were on average 31% too narrow, and HISS's and DD-PBE0's 12 and 15% off (root mean squares). What follows is of the same method in oxides of In, Ga and Zn alone. We found no measured thermodynamic level or formation energy of this defect in an amorphous film, so those and their trends with composition are unchecked. In crystalline ZnO, each method makes the vacancy deep, with no stable +1 charge, as is observed. Its filled level's depth there was 32% (1.0 eV) less than its absorption peak's energy in HSE06, which misses our bar of 0.8 eV, and 9 to 11% less in DD-PBE0 and HISS. With no bar set, 53 neutral vacancies' filled levels in amorphous InGaZnO₄ were compared with the mean optical depths of states in two sorts of transistor, which were put down to vacancies only by comparison with DFT. On average HSE06's were 17 and 31% too shallow, DD-PBE0's 36 and 13% too deep, and HISS's within 15%. HSE06's gap of amorphous InGaZnO₄ is 21% under measured ones, and DD-PBE0's and HISS's are 8 to 9% over.", "cell": {"atoms": "Ga10 Sn20 Zn40 O95", "side_Å": 12.68, "film's_density_g/cm³": 5.86}, "site": "cell 1, site 106 (SnZn3), an O that was chosen at random, apart from its cell's others", "that_O_in_the_perfect_film": {"its_metals_(and_how_many_O_each_has)": "Zn at 1.96 Å (4 O), Zn at 2.00 Å (4 O), Sn at 2.00 Å (5 O), Zn at 2.34 Å (5 O)", "Bader_charge_e": -1.27, "electron's_potential_energy_over_the_mean_at_O_eV": 0.1, "atoms_within_3.5_Å_xyz": "O 0.00 0.00 0.00; Zn -0.52 1.88 0.22; Zn 0.54 0.32 -1.90; Sn -0.63 -1.85 0.44; Zn 2.22 -0.50 0.55; O 0.87 2.18 -1.30; O -1.90 -1.47 -1.23; O 1.29 -2.06 1.23; O 2.22 -0.71 -1.58; O 2.22 1.34 1.34; O -2.03 1.76 1.69; O -1.62 -1.78 2.12; Zn -1.63 0.08 2.85; O 0.26 0.09 3.36; Zn 2.53 2.39 -0.26"}, "cell's_gap_eV": {"r²SCAN": 1.18, "HSE06": 2.3, "DD-PBE0": 3.24, "HISS": 3.2, "HSE06, relaxed": 2.36}, "calculated_static_permittivity_in_the_correction": 13.1, "charges": [{"charge": "+2", "starting_structures": "26, of which 2 went to another place or bonding", "film's_change": {"furthest_move": "Zn by 1.54 Å", "move_over_0.5_Å": "3 Zn and 2 O", "bonds_broken": "1 Sn–O and 3 Zn–O", "bonds_made": "4 Zn–O"}, "atoms_within_3.5_Å_xyz": "O -0.85 -1.25 -1.15; Zn 0.45 0.17 -1.92; Sn -0.48 -2.11 0.61; O 0.71 2.05 -1.35; O 1.35 -2.01 1.33; O 2.16 -0.71 -1.57; O 2.15 1.26 1.37; Zn 2.69 -0.61 1.08; Zn -1.18 2.77 -0.84; O -1.60 -1.78 2.16; Zn 2.34 2.29 -0.26; Zn -1.64 0.12 2.85; O -2.18 1.75 1.86; O 0.23 0.08 3.41", "formation_energy_eV": {"r²SCAN": 2.77, "HSE06": 2.95, "DD-PBE0": 3.79, "HISS": 3.98, "HSE06, relaxed": 3.03}, "of_which_the_images'_correction_in_r²SCAN_eV": 0.39}, {"charge": "+1", "starting_structures": "4, of which 1 gave electrons to the conduction band", "trapped_electrons": {"of_the_highest_filled_level": "Sn with 4 O has 31% (and gains 0.54 e), Zn with 3 O has 4% (and gains 0.05 e)", "closest_of_those_metals": "Sn–Zn at 3.51 Å, against 3.40 in the perfect film"}, "film's_change": {"furthest_move": "Zn by 1.54 Å", "move_over_0.5_Å": "2 Zn and 1 O", "bonds_broken": "3 Zn–O", "bonds_made": "4 Zn–O"}, "trapped_electrons'_Kohn–Sham_level_eV": {"r²SCAN": -0.64, "HSE06": -1.23, "DD-PBE0": -2.08, "HISS": -1.79, "HSE06, relaxed": -1.27}, "formation_energy_eV": {"r²SCAN": 3.01, "HSE06": 3.06, "DD-PBE0": 3.51, "HISS": 3.8, "HSE06, relaxed": 3.1}, "of_which_the_images'_correction_in_r²SCAN_eV": 0.1}, {"charge": "0", "starting_structures": "35, of which 6 gave electrons to the conduction band", "trapped_electrons": {"of_the_highest_filled_level": "Sn with 3 O has 27% (and gains 0.96 e), Zn with 3 O has 8% (and gains 0.11 e)", "closest_of_those_metals": "Sn–Zn at 2.93 Å, against 3.40 in the perfect film"}, "film's_change": {"furthest_move": "Zn by 1.52 Å", "move_over_0.5_Å": "2 Zn and 2 O", "bonds_broken": "1 Sn–O and 3 Zn–O", "bonds_made": "5 Zn–O"}, "atoms_within_3.5_Å_xyz": "Sn -0.37 -1.60 0.40; Zn 0.49 0.18 -1.76; O 0.73 2.09 -1.31; O 1.45 -2.01 1.35; O 2.21 -0.70 -1.64; O 2.22 1.30 1.40; O -2.08 -1.26 -1.81; Zn 2.74 -0.59 1.15; O -1.52 -1.76 2.06; Zn -1.17 2.78 -0.83; Zn -1.66 0.04 2.86; Zn 2.36 2.34 -0.22; O -2.17 1.75 1.90; O 0.23 0.13 3.40", "trapped_electrons'_Kohn–Sham_level_eV": {"r²SCAN": -0.95, "HSE06": -1.65, "DD-PBE0": -2.51, "HISS": -2.23, "HSE06, relaxed": -1.74}, "formation_energy_eV": {"r²SCAN": 2.58, "HSE06": 2.31, "DD-PBE0": 2.34, "HISS": 2.61, "HSE06, relaxed": 2.3}}], "level_(+2/0)_from_the_conduction_edge_eV": {"r²SCAN": -0.09, "HSE06": -0.32, "DD-PBE0": -0.72, "HISS": -0.69, "HSE06, relaxed": -0.36}, "stable_charge_at_the_conduction_edge,_before_any_hop": {"r²SCAN": "0", "HSE06": "0", "DD-PBE0": "0", "HISS": "0", "HSE06, relaxed": "0"}, "those_methods_agree_on_it": true, "levels_with_every_charge_at_the_chosen_site_eV": {"(+2/+1)": {"r²SCAN": 0.24, "HSE06": 0.11, "DD-PBE0": -0.28, "HISS": -0.18, "HSE06, relaxed": 0.07}, "(+1/0)": {"r²SCAN": -0.43, "HSE06": -0.75, "DD-PBE0": -1.17, "HISS": -1.2, "HSE06, relaxed": -0.8}}, "correlation_energy_U_there,_the_second_electron's_level_less_the_first's_eV": {"r²SCAN": -0.67, "HSE06": -0.86, "DD-PBE0": -0.89, "HISS": -1.02, "HSE06, relaxed": -0.87}, "note_on_the_runs": "A run of rough relaxations has up to four, with the time of all and the steps of the longest.", "run_times": ["rough r²SCAN relaxations of a search, in our DFT code, 35 runs (164 to 165 atoms): 95 to 1,934 s each on 4 vCPUs (AMD EPYC, AMD EPYC 9755, Intel Xeon).", "relaxations with a learned potential, and not DFT, 2 runs (164 atoms): 7 to 9 s each on one shared H100.", "r²SCAN relaxation and single point, in our DFT code, 4 runs (164 to 165 atoms): 162 to 371 s each on 8 vCPUs (AMD EPYC).", "single points in HSE06, DD-PBE0, HISS, with the search for lower states, in our DFT code, 4 runs (164 to 165 atoms): 678 to 4,730 s each on 16 vCPUs (AMD EPYC).", "HSE06 relaxation and single point, in our DFT code, 3 runs (164 atoms): 372 to 1,967 s each on 16 vCPUs (AMD EPYC).", "the molecule O₂ in each method, in our DFT code (2 atoms): 256 s on 8 vCPUs (AMD EPYC).", "r²SCAN force constants by finite differences, in our DFT code (165 atoms): 202 s on 8 vCPUs (AMD EPYC).", "HSE06 relaxation and single point, in our DFT code (165 atoms): 26 s on one H100.", "single points in r²SCAN, HSE06, DD-PBE0, HISS, with the search for lower states, in our DFT code (165 atoms): 149 s on one H100.", "single points in HSE06, with the search for lower states, in our DFT code (165 atoms): 39 s on one H100."]}